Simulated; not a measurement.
{"formula": "YCuTe2", "space_group": "P-42_1m", "property": "electric field gradients and quadrupole couplings", "method": {"name": "r²SCAN+rVV10", "program": "dft", "known_error": "In our tests on 74 crystals, 83 quadrupole couplings of various elements lay typically 10% from the measured ones, and within 25% four times in five, though small ones can be far off."}, "notes": ["The gradients are for atoms at rest. Vzz is the tensor's principal value of largest size. A coupling is the size of eQVzz/h, for the isotope's tabulated quadrupole moment Q (Stone, IAEA, INDC(NDS)-0833, 2021).", "Spin–orbit coupling is left out, which can move the gradients at and beside Te. In our tests it moved some heavy elements' by next to nothing, and Bi's in Bi₂Se₃ by over half.", "The remaining notes are on the crystal's structure and ground state.", "r²SCAN+rVV10 puts Cu's and Ag's filled d levels too high, so such a compound's gap is typically 0.6 to 1.1 eV too narrow, and can close.", "With spin–orbit coupling a gap in r²SCAN+rVV10 is usually too narrow, so it needn't be nearer the real one than the gap without."], "caution": "Some of these results are doubtful; see the notes after them.", "values": {"sites": {"Y": {"Vzz_1e21_V_per_m2": -4.45, "asymmetry": 0.43}, "Cu": {"Vzz_1e21_V_per_m2": 1.61, "asymmetry": 0.0, "Vzz_axis": "along c", "isotope": "63Cu", "quadrupole_coupling_size_MHz": 8.57, "highest_NQR_line_MHz": 4.28}, "Te": {"Vzz_1e21_V_per_m2": 16.3, "asymmetry": 0.85}}}, "structure": {"cell": {"a": 6.889, "c": 4.729}, "sites": [["Y", "2c", 0, 0.5, 0.2253], ["Cu", "2a", 0, 0, 0], ["Te", "4e", 0.1996, 0.6996, 0.7391]], "relaxed_in": "r²SCAN+rVV10", "starting_structure": "a calculated one from the Alexandria database"}, "ground_state": {"method": "r²SCAN+rVV10", "program": "dft", "energy_above_hull_meV_per_atom": 110, "magnetic_order": "none"}, "notes_on_the_results": {"notes": ["By Löwdin's projections, Cu's d orbitals hold 9.86 electrons, and dxy + dx²−y² − (dxz + dyz)/2 − dz² is −0.03, with z along the axis of Vzz. These counts move charge from anions to cations, so they compare only between sites with like neighbours, and to about 0.03 electron. A positive imbalance makes Vzz more positive, but uneven p orbitals, which aren't counted, often outweigh it.", "Where the asymmetry is near 1, Vzz's sign and axis say little.", "The remaining notes are on the crystal's structure and ground state.", "Another structure of this formula, one from the Materials Project in space group P2/m, lies 88 meV per atom below the crystal."]}, "run_times": {"this_property": ["r²SCAN+rVV10 single point with electric field gradients (8 atoms, 160 k-points): 28 s on 4 vCPUs (Intel Xeon).", "r²SCAN+rVV10 single point (8 atoms, 160 k-points): 35 s on 4 vCPUs (Intel Xeon).", "Together these used 4.2 vCPU-minutes."]}}